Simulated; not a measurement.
{"formula": "Cs7Np3O6Cl12", "space_group": "I-43d", "property": "a calculation that gave no result", "of": {"calculation": "harmonic phonons", "settings": {"functional": "r2SCAN", "listed": true}}, "method": {"name": "harmonic phonons, for the crystal as relaxed in r²SCAN+rVV10", "program": "dft"}, "notes": ["The remaining notes are on the crystal's structure and ground state.", "A partly filled 5f shell has several states in r²SCAN, and a calculation can end in one that is up to 0.1 eV per atom above the lowest, with another gap and another ranking of the magnetic orders.", "The ground state's moments on neptunium are the spins alone, without the orbital moments that spin–orbit coupling brings. The real moments on neptunium, and their order, may be quite different, or they may vanish.", "r²SCAN+rVV10 can give a metal moments that are too large, or that the real one lacks, and can choose the wrong order."], "caution": "The crystal's structure or ground state is in some doubt; see the notes after the results.", "structure": {"cell": {"a": 14.884}, "sites": [["Cs", "12a", 0.375, 0, 0.25], ["Cs", "16c", 0.1001, 0.1001, 0.1001], ["Np", "12b", 0.875, 0, 0.25], ["O", "24d", 0.7556, 0, 0.25], ["Cl", "48e", 0.0602, 0.4202, 0.8709]], "relaxed_in": "r²SCAN+rVV10", "starting_structure": "a calculated one from the Materials Project"}, "ground_state": {"method": "r²SCAN+rVV10", "program": "dft", "energy_above_hull_meV_per_atom": 0, "magnetic_order": "ferromagnetic", "kind_of_order_is_decided_in_this_method": false}, "notes_on_the_results": {"notes": ["It was stopped before it finished.", "The remaining notes are on the crystal's structure and ground state.", "The magnetic order is undecided, since the lowest states are too close to rank with confidence.", "A distortion to a lower symmetry shifts atoms by up to 0.05 Å, which is averaged out in the structure that is given.", "The ground state's Fermi level lies less than 0.1 eV above a gap of about 0.6 eV, with 2 electrons between them for every 56 atoms, and about 0.1 eV below a gap of about 0.3 eV, with 6 holes between them for every 56 atoms. r²SCAN puts the filled 5f levels of neptunium too high and the empty ones too low, which can close a gap, and then makes its magnetic order unreliable. Such salts are usually insulators, so the real crystal may well have a gap."]}, "run_times": {"this_calculation": ["r²SCAN+rVV10 single point, 2 runs (56 atoms, 32 k-points, spin-polarised): 16 min to 7.3 h each on 32 vCPUs.", "r²SCAN+rVV10 single point, with its SCF unconverged, 57 runs (56 atoms, 32 k-points, spin-polarised): 58 min to 3.9 h each on 16 vCPUs, summing to 107 h.", "r²SCAN+rVV10 single point, with its SCF unconverged, 24 runs (112 atoms, 16 k-points, spin-polarised): 95 min to 4.3 h each on 32 vCPUs, summing to 70 h.", "Together these used 4174 vCPU-hours."]}}